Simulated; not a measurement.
{"formula": "ScRh2Ir", "space_group": "Cmmm", "property": "orbital make-up of the electronic states", "method": {"name": "r²SCAN, with Löwdin's projections of the states", "program": "our DFT code", "known_error": "In our tests on 61 crystals, our DFT code and VASP agreed within 0.05 eV on a centre and 1 point on a share nine times in ten, but another choice of orbitals often changes a share by 10 to 60% of itself, and typically moves a centre by 0.1 eV, or by 0.3 for an early metal's d and 0.7 for a metal's p."}, "notes": ["Our DFT code projects the states on free atoms' orbitals, made orthogonal by Löwdin's method, and our own script averages over energy, so counts and shares are approximate.", "A shell's centre is the mean energy of the middle 80% of its filled states, over all its element's atoms, and its marks are the means around their 10% and 90% points. Its count includes its share of the bonds, so a formally empty shell has one too.", "Energies are from the Fermi level, and states are counted down to −12 eV, or −17 for Sc 3d. A shell may have gaps between its marks, so its centre is a mean and needn't be a level. Weight in a distant band can pull a mark far out, and the centre too.", "Densities of states are of both spins, and are converged to about 5%, except beside narrow peaks and in dips. Those at the Fermi level are averaged over about 0.1 eV, so beside a steep edge they take in its tail.", "The rest of the states lies in shells that aren't named, such as most elements' outer s, or in no orbital, as between the atoms. Most metals' empty p shells aren't projected on, so their neighbours' counts and shares take in part of that weight.", "The d shell of Sc is wide enough to take in part of the neighbours' states, so its weight in the filled states and at the Fermi level can be too high.", "These states are calculated without spin–orbit coupling, which would split Ir 5d."], "values": {"filled_shells": {"Sc 3d": {"electrons_per_atom": 1.9, "centre_eV": -2.89, "lower_mark_eV": -5.1, "upper_mark_eV": -0.7}, "Rh 4d": {"electrons_per_atom": 8.3, "centre_eV": -2.84, "lower_mark_eV": -5.0, "upper_mark_eV": -0.9}, "Ir 5d": {"electrons_per_atom": 7.9, "centre_eV": -3.14, "lower_mark_eV": -5.3, "upper_mark_eV": -0.8}}, "states_at_the_fermi_level_per_eV_per_atom": 0.73, "mean_states_per_eV_per_atom_in_ranges_from_the_fermi_level": {"−1.5 to 0 eV": 0.97, "−0.3 to 0 eV": 0.66, "0 to 0.3 eV": 0.76, "0 to 1.5 eV": 0.71}, "shares_at_the_fermi_level_percent": {"Rh 4d": 46, "Ir 5d": 27, "Sc 3d": 15, "the rest": 11}, "states_at_the_fermi_level_per_eV_per_atom_of_its_element": {"Sc 3d": 0.44, "Rh 4d": 0.68, "Ir 5d": 0.8}}, "structure": {"cell": {"a": 5.552, "b": 7.513, "c": 2.843}, "sites": [["Sc", "2a", 0, 0, 0], ["Rh", "4f", 0.25, 0.25, 0.5], ["Ir", "2b", 0.5, 0, 0]], "relaxed_in": "r²SCAN", "starting_structure": "a calculated one from the Alexandria database"}, "ground_state": {"method": "r²SCAN", "program": "our DFT code", "energy_above_hull_meV_per_atom": 86, "magnetic_order": "none"}, "notes_on_the_results": {"notes": ["Within 1.5 eV of the Fermi level the density of states, per eV and atom and averaged over about 0.1 eV, is highest (1.39) at the lower end of that range. Within 1.5 eV of the Fermi level it is lowest (0.61) at +0.90 eV."]}, "run_times": {"this_property": ["Our DFT code, r²SCAN single point with density of states (4 atoms, 768 k-points, 5,175-point k-mesh for the density of states): 30 s on 4 vCPUs (AMD EPYC)."]}}